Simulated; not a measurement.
{"formula": "SrPd2Bi2", "space_group": "P4/nmm", "property": "surface energy and work function", "of": {"face": "(1 0 0)", "termination": "SrPd2Bi2, with SrPd2Bi2 at 2.41 Å beneath it as cut"}, "method": {"name": "r²SCAN+rVV10 on a slab", "program": "dft", "known_error": "In our r²SCAN tests, work functions were 0.2 eV too low on average and up to 0.7 (37 faces of 16 crystals), and five elements' mean surface energies within 21% of measurement; compounds' are untested."}, "notes": ["The surface stress is rough: in our test on one face of a metal, it went from 0.8 to 1.9 N/m with the mesh and the thickness.", "The cut breaks 11.5 Sr–Bi (3.62 to 3.73 Å), 11.5 Sr–Pd (3.52 to 3.70 Å), 7.7 Pd–Bi (2.76 to 2.78 Å) and 3.8 Bi–Bi (3.41 Å) bonds per nm², for the two new faces together.", "The slab is bare and stoichiometric. A learned potential (PET-OMat) chose its cut and starting positions, from which r²SCAN+rVV10 relaxed it, with its middle held. A reconstruction may have been missed, and no other thickness was tried.", "The values leave out spin–orbit coupling.", "The remaining notes are on the crystal's structure and ground state.", "A real form can lie above another if it is made at high pressure or temperature. DFT can also misrank two forms, as r²SCAN puts rutile above anatase, and hcp Co above bcc."], "caution": "The crystal's structure or ground state is in some doubt; see the notes after the results.", "structure": {"origin_choice": 2, "cell": {"a": 4.817, "c": 10.844}, "sites": [["Sr", "2c", 0.25, 0.25, 0.2371], ["Pd", "2a", 0.75, 0.25, 0], ["Pd", "2c", 0.25, 0.25, 0.6288], ["Bi", "2b", 0.75, 0.25, 0.5], ["Bi", "2c", 0.25, 0.25, 0.8762]], "relaxed_in": "r²SCAN+rVV10", "starting_structure": "a calculated one from the Materials Project", "slab": {"atoms": 30, "thickness_A": 14.5, "surface_cell": {"a": 4.82, "b": 10.84, "gamma": 90.0}}}, "values": {"surface_energy_J_per_m2": 0.8, "work_function_eV": 3.98, "tensile_surface_stress_averaged_over_directions_N_per_m": 1.6, "outer_atoms_move_out_from_slab_middle_A": {"Sr": -0.25, "Pd": {"least": -0.44, "greatest": -0.14}, "Bi": 0.26}}, "ground_state": {"method": "r²SCAN+rVV10", "program": "dft", "energy_above_hull_meV_per_atom": 6, "magnetic_order": "none"}, "notes_on_the_results": {"notes": ["The remaining notes are on the crystal's structure and ground state.", "The crystal lies 6 meV per atom above another structure of this formula, one from the Materials Project in space group P2_1/m."]}, "run_times": {"this_property": ["The learned potential PET-OMat, first guess at the structure, which DFT may not use (10 atoms): 9 s on 4 vCPUs (AMD EPYC).", "The learned potential PET-OMat, screening and relaxations of candidate slabs, 4 runs (at most 112 atoms): from 34 s (1 face) to 5.2 min (13 faces) on 16 vCPUs (AMD EPYC), summing to 8.0 min.", "r²SCAN+rVV10 relaxation in a fixed cell, 5 runs (cell with vacuum): from 14 s (10 atoms, 64 k-points, 4 steps) to 79 s (30 atoms, 32 k-points, 6 steps) on 16 vCPUs (AMD EPYC), summing to 4.5 min.", "r²SCAN+rVV10 single point, 8 runs: from 15 s (10 atoms, 864 k-points) to 93 s (30 atoms, 60 k-points, cell with vacuum) on 16 vCPUs (AMD EPYC), summing to 6.2 min.", "r²SCAN+rVV10 single point (10 atoms, 144 k-points, cell with vacuum): 36 s on 4 vCPUs (AMD EPYC).", "Together these used 5.0 vCPU-hours.", "These runs were for 5 cuts of its faces together."]}}